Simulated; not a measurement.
{"formula": "SrO", "space_group": "P6_3/mmc", "property": "electric field gradients and quadrupole couplings", "method": {"name": "r²SCAN", "program": "dft", "known_error": "In our tests on 74 crystals, 83 quadrupole couplings of various elements lay typically 10% from the measured ones, and within 25% four times in five, though small ones can be far off."}, "notes": ["The gradients are for atoms at rest. Vzz is the tensor's principal value of largest size. A coupling is the size of eQVzz/h, for the isotope's tabulated quadrupole moment Q (Stone, IAEA, INDC(NDS)-0833, 2021).", "The remaining notes are on the crystal's structure and ground state.", "The gap in r²SCAN is typically 20 to 30% too narrow, by our tests."], "structure": {"cell": {"a": 4.27, "c": 5.145}, "sites": [["Sr", "2c", "1/3", "2/3", 0.25], ["O", "2d", "1/3", "2/3", 0.75]], "relaxed_in": "r²SCAN", "starting_structure": "a calculated one from the Open Quantum Materials Database"}, "values": {"sites": {"Sr": {"Vzz_1e21_V_per_m2": -1.59, "asymmetry": 0.0, "isotope": "87Sr", "quadrupole_coupling_size_MHz": 11.7, "highest_NQR_line_MHz": 1.95}, "O": {"Vzz_1e21_V_per_m2": -0.71, "asymmetry": 0.0, "Vzz_axis": "along c (towards a neighbouring Sr)", "isotope": "17O", "quadrupole_coupling_size_MHz": 0.439, "highest_NQR_line_MHz": 0.132}}}, "ground_state": {"method": "r²SCAN", "program": "dft", "energy_above_hull_meV_per_atom": 86, "magnetic_order": "none"}, "notes_on_the_results": {"notes": ["By Löwdin's projections, O's p orbital along the axis of Vzz holds 1.68 electrons, and the two across it 1.66 each on average. These counts move charge from anions to cations, so they compare only between sites with like neighbours, and to about 0.03 electron. In our tests an imbalance of under 0.2 electron followed the gradient poorly.", "The remaining notes are on the crystal's structure and ground state.", "The crystal lies 86 meV per atom above another structure of this formula, a measured one (COD 7200689) in space group Fm-3m."]}, "run_times": {"this_property": ["r²SCAN single point with electric field gradients (4 atoms, 567 k-points): 3 s on 4 vCPUs (AMD EPYC).", "r²SCAN single point (4 atoms, 567 k-points): 4 s on 4 vCPUs (AMD EPYC).", "Together these used 28 vCPU-seconds."]}}